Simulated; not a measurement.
{"formula": "Tb5Ge3C", "space_group": "P6_3/mcm", "property": "electric field gradients and quadrupole couplings", "method": {"name": "r²SCAN", "program": "our DFT code", "known_error": "In our tests on 74 crystals, 83 quadrupole couplings of various elements lay typically 10% from the measured ones, and within 25% four times in five, though small ones can be far off."}, "notes": ["The gradients are for atoms at rest. Vzz is the tensor's principal value of largest size. A coupling is the size of eQVzz/h, for the isotope's tabulated quadrupole moment Q (Stone, IAEA, INDC(NDS)-0833, 2021). A site's number counts its element's sites in the structure's order.", "In our tests on five metals of lanthanides with 4f in the core, each relaxed in both codes, our DFT code's and VASP's gradients at atoms other than the lanthanide and Pt differed by up to a quarter, and small ones and their asymmetries by more.", "Any hyperfine field from the 4f moments of Tb is left out.", "The remaining notes are on the crystal's structure and ground state.", "Tb is calculated as trivalent, with its 4f electrons held in the core, so their moment and levels are left out. Its PAW file is pslibrary's, regenerated with an added f projector that was set by agreement with VASP."], "caution": "Some of these results are doubtful; see the notes after them.", "structure": {"cell": {"a": 8.504, "c": 6.538}, "sites": [["Tb", "4d", "1/3", "2/3", 0], ["Tb", "6g", 0.2206, 0, 0.25], ["Ge", "6g", 0.5893, 0, 0.25], ["C", "2b", 0, 0, 0]], "relaxed_in": "r²SCAN", "starting_structure": "a calculated one from the Materials Project"}, "values": {"sites": {"Tb1": {"Vzz_1e21_V_per_m2": null}, "Tb2": {"Vzz_1e21_V_per_m2": null}, "Ge": {"Vzz_1e21_V_per_m2": 9.95, "asymmetry": 0.19, "Vzz_axis": "along c", "isotope": "73Ge", "quadrupole_coupling_size_MHz": 47.1, "highest_NQR_line_MHz": 7.83}, "C": {"Vzz_1e21_V_per_m2": -1.2, "asymmetry": 0.0}}}, "ground_state": {"method": "r²SCAN", "program": "our DFT code", "energy_above_hull_meV_per_atom": 32, "magnetic_order_without_4f_moments": "none"}, "notes_on_the_results": {"notes": ["In 10²¹ V/m², Vzz comes out as −0.42 (asymmetry 0.00) at Tb1 and −12.9 (asymmetry 0.18) at Tb2. That isn't given as a value, since the 4f electrons are frozen as a round shell, which leaves out their own gradient.", "By Löwdin's projections, Ge's p orbital along the axis of Vzz holds 0.99 electrons, and the two across it 1.13 each on average. These counts move charge from anions to cations, so they compare only between sites with like neighbours, and to about 0.03 electron. In our tests an imbalance of under 0.2 electron followed the gradient poorly.", "At C, a coarser mesh of k-points may change the gradient by up to a quarter, or by 0.04 × 10²¹ V/m² where it is small."]}, "run_times": {"this_property": ["Our DFT code, r²SCAN single point with electric field gradients, 2 runs (18 atoms): 17 s (640 k-points) and 18 s (288 k-points) on 16 vCPUs (AMD EPYC).", "Our DFT code, r²SCAN single point (18 atoms, 288 k-points): 18 s on 16 vCPUs (AMD EPYC).", "Together these used 14 vCPU-minutes."]}}